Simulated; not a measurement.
{"formula": "Cs3Sr2USe6", "space_group": "C2/m", "property": "Bader charges", "method": {"name": "r²SCAN+rVV10, with Bader's analysis of the density", "program": "our DFT code", "known_error": "In our tests on over 100 crystals, our DFT code's and VASP's mean charges of an element differed by 0.01 e in the median, and by about 0.3 e at most, in perchlorates, where our DFT code's match a calculation with all the electrons."}, "notes": ["A Bader charge is not an oxidation state: in a salt it's usually smaller, and in an alloy it also counts how the atoms share the space.", "Our own script averages the atoms' charges, and gives any maximum of the density on a bond between two like atoms of a non-metal or metalloid to those atoms.", "The values leave out spin–orbit coupling.", "The remaining notes are on the crystal's structure and ground state.", "A partly filled 5f shell has several states in r²SCAN, and a calculation can end in one that is up to 0.1 eV per atom above the lowest, with another gap and another ranking of the magnetic orders.", "The ground state's moments on uranium are the spins alone, without the orbital moments that spin–orbit coupling brings. The real moments on uranium, and their order, may be quite different, or they may vanish.", "r²SCAN puts the filled 5f levels of uranium too high and the empty ones too low, so the real gap may be much wider than r²SCAN's.", "With spin–orbit coupling a gap in r²SCAN+rVV10 is usually too narrow, so it needn't be nearer the real one than the gap without.", "r²SCAN+rVV10 can choose the wrong magnetic order, or give one to a crystal that really has none."], "caution": "The crystal's structure or ground state is in some doubt; see the notes after the results.", "values": {"mean_charges_e": {"Cs": 0.77, "Sr": 1.51, "U": 2.05, "Se": -1.23}, "mean_basin_volumes_Å3": {"Cs": 38.8, "Sr": 19.9, "U": 20.0, "Se": 40.2}}, "structure": {"cell": {"a": 7.648, "b": 13.207, "c": 8.641, "beta": 106.99}, "sites": [["Cs", "2a", 0, 0, 0], ["Cs", "4g", 0, 0.3232, 0], ["Sr", "4h", 0, 0.1656, 0.5], ["U", "2d", 0, 0.5, 0.5], ["Se", "4i", 0.2658, 0, 0.6951], ["Se", "8j", 0.2136, 0.3495, 0.6898]], "relaxed_in": "r²SCAN+rVV10", "starting_structure": "a calculated one from the Alexandria database"}, "ground_state": {"method": "r²SCAN+rVV10", "program": "our DFT code", "energy_above_hull_meV_per_atom": 0, "magnetic_order": "antiferromagnetic"}, "notes_on_the_results": {"notes": ["The remaining notes are on the crystal's structure and ground state.", "The spins lie 7.6 Å or more apart and hardly couple, so they would be paramagnetic at all but the lowest temperatures.", "The ground state's band edges weren't searched for again with spin–orbit coupling, so its gap with that may be too wide."]}, "run_times": {"this_property": ["Our DFT code, r²SCAN+rVV10 single point with Bader charges (24 atoms, 48 k-points, spin-polarised): 97 s on 16 vCPUs (AMD EPYC)."]}}